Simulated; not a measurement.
{"formula": "BaO2", "space_group": "P2_1/c", "property": "electronic permittivity and Born charges", "method": {"name": "HSE06 perturbation theory, with the ions held, on the structure from r²SCAN", "program": "dft", "known_error": "In our tests of HSE06 on 19 crystals without moments, the electronic permittivity was typically 2% from the measured one, and at worst 35% too low."}, "notes": ["The indices and the reflectance, at normal incidence, hold well below the gap and above the vibrations, and the polarisability is by Clausius and Mossotti's relation. A single permittivity is a mean over directions, and the single index and the reflectance follow from the mean electronic permittivity. The principal indices are listed lowest first, and the birefringence is their spread.", "Tensors have x along a and y in the plane of a and b, and a Born tensor is that of the atom at its site's listed position, with a row for each direction of the field. An element's sites are numbered in the structure's order.", "The structure's stability wasn't tested in HSE06.", "The remaining notes are on the crystal's structure and ground state.", "A real form can lie above another if it is made at high pressure or temperature. DFT can also misrank two forms, as r²SCAN puts rutile above anatase, and hcp Co above bcc.", "The gap in r²SCAN is typically 20 to 30% too narrow, by our tests."], "values": {"electronic_permittivity": 3.16, "refractive_index": 1.78, "principal_refractive_indices": [1.739, 1.754, 1.839], "birefringence": 0.1, "reflectance_below_the_gap": 0.078, "electronic_polarisability_Å3_per_formula_unit": 5.29, "electronic_permittivity_tensor": [[3.13, 0, -0.12], [0, 3.02, 0], [-0.12, 0, 3.32]], "born_charges_e": [{"site": "Ba1", "mean": 2.68, "tensor": [[2.8, -0.17, 0.17], [-0.28, 2.58, 0.44], [0.18, 0.24, 2.68]]}, {"site": "Ba2", "mean": 2.78, "tensor": [[2.8, -0.1, -0.06], [-0.01, 2.59, 0.09], [-0.06, 0.18, 2.95]]}, {"site": "O1", "mean": -1.35, "tensor": [[-1.47, 0.13, 0], [0.1, -1.31, 0.02], [0.03, -0.08, -1.28]]}, {"site": "O2", "mean": -1.34, "tensor": [[-1.28, 0.01, -0.06], [0.07, -1.28, 0.12], [-0.12, 0.19, -1.47]]}, {"site": "O3", "mean": -1.39, "tensor": [[-1.43, 0.03, -0.02], [0.08, -1.3, 0.14], [0, 0.12, -1.42]]}, {"site": "O4", "mean": -1.38, "tensor": [[-1.4, 0.14, -0.03], [0.16, -1.28, -0.02], [-0.04, -0.06, -1.46]]}]}, "measured": ["Measured on BaO2 (I4/mmm): refractive index 1.775 (at 589 nm, middle principal value).", "Measured on BaO2 (I4/mmm): refractive index 1.85 (at 589 nm, greatest principal value)."], "structure": {"cell": {"a": 7.856, "b": 7.667, "c": 8.133, "beta": 120.23}, "sites": [["Ba", "4e", 0.0042, 0.1425, 0.1869], ["Ba", "4e", 0.4595, 0.5062, 0.2303], ["O", "4e", 0.2255, 0.692, 0.6939], ["O", "4e", 0.2379, 0.2086, 0.0363], ["O", "4e", 0.2779, 0.1114, 0.9017], ["O", "4e", 0.2784, 0.611, 0.8789]], "relaxed_in": "r²SCAN", "starting_structure": "a calculated one from the Materials Project"}, "ground_state": {"method": "r²SCAN", "program": "dft", "energy_above_hull_meV_per_atom": 73, "magnetic_order": "none"}, "notes_on_the_results": {"notes": ["The remaining notes are on the crystal's structure and ground state.", "The crystal lies 73 meV per atom above another structure of this formula, a measured one (COD 9013413) in space group I4/mmm."]}, "run_times": {"this_property": ["HSE06 single point (24 atoms, 6 k-points): 10 s on 16 vCPUs (Intel Xeon).", "HSE06 DFPT permittivity and Born charges with their ground state (24 atoms, 6 k-points, further k-points of its own for the field's response): 99 s on 16 vCPUs (Intel Xeon).", "Together these used 29 vCPU-minutes."]}}